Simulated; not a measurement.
{"formula": "Li6Be3(BO3)4", "space_group": "P-1", "property": "electric field gradients and quadrupole couplings", "method": {"name": "r²SCAN", "program": "dft", "known_error": "In our tests on 74 crystals, 83 quadrupole couplings of various elements lay typically 10% from the measured ones, and within 25% four times in five, though small ones can be far off."}, "notes": ["The gradients are for atoms at rest. Vzz is the tensor's principal value of largest size. A coupling is the size of eQVzz/h, for the isotope's tabulated quadrupole moment Q (Stone, IAEA, INDC(NDS)-0833, 2021). A site's number counts its element's sites in the structure's order.", "The remaining notes are on the crystal's structure and ground state.", "The gap in r²SCAN is typically 20 to 30% too narrow, by our tests."], "caution": "Some of these results are doubtful; see the notes after them.", "values": {"sites": {"Li1": {"Vzz_1e21_V_per_m2": 0.21, "asymmetry": 0.67, "isotope": "7Li", "quadrupole_coupling_size_MHz": 0.206, "highest_NQR_line_MHz": 0.11}, "Li2": {"Vzz_1e21_V_per_m2": -0.146, "asymmetry": 0.96, "isotope": "7Li", "quadrupole_coupling_size_MHz": 0.141, "highest_NQR_line_MHz": 0.081}, "Li3": {"Vzz_1e21_V_per_m2": 0.148, "asymmetry": 0.35, "isotope": "7Li", "quadrupole_coupling_size_MHz": 0.143, "highest_NQR_line_MHz": 0.073}, "Li4": {"Vzz_1e21_V_per_m2": 0.153, "asymmetry": 0.17, "isotope": "7Li", "quadrupole_coupling_size_MHz": 0.148, "highest_NQR_line_MHz": 0.074}, "Li5": {"Vzz_1e21_V_per_m2": -0.162, "asymmetry": 0.32, "isotope": "7Li", "quadrupole_coupling_size_MHz": 0.157, "highest_NQR_line_MHz": 0.08}, "Li6": {"Vzz_1e21_V_per_m2": 0.094, "asymmetry": 0.96, "isotope": "7Li", "quadrupole_coupling_size_MHz": 0.091, "highest_NQR_line_MHz": 0.052}, "Be1": {"Vzz_1e21_V_per_m2": 0.121, "asymmetry": 0.77, "isotope": "9Be", "quadrupole_coupling_size_MHz": 0.155, "highest_NQR_line_MHz": 0.085}, "Be2": {"Vzz_1e21_V_per_m2": 0.099, "asymmetry": 0.77, "isotope": "9Be", "quadrupole_coupling_size_MHz": 0.126, "highest_NQR_line_MHz": 0.069}, "Be3": {"Vzz_1e21_V_per_m2": -0.115, "asymmetry": 0.63, "isotope": "9Be", "quadrupole_coupling_size_MHz": 0.148, "highest_NQR_line_MHz": 0.079}, "B1": {"Vzz_1e21_V_per_m2": 2.88, "asymmetry": 0.03, "Vzz_axis": "at 89° to its shortest bond (to O)", "isotope": "11B", "quadrupole_coupling_size_MHz": 2.82, "highest_NQR_line_MHz": 1.41}, "B2": {"Vzz_1e21_V_per_m2": 2.93, "asymmetry": 0.06, "Vzz_axis": "at 89° to its shortest bond (to O)", "isotope": "11B", "quadrupole_coupling_size_MHz": 2.87, "highest_NQR_line_MHz": 1.44}, "B3": {"Vzz_1e21_V_per_m2": 2.64, "asymmetry": 0.05, "Vzz_axis": "at 89° to its shortest bond (to O)", "isotope": "11B", "quadrupole_coupling_size_MHz": 2.59, "highest_NQR_line_MHz": 1.3}, "B4": {"Vzz_1e21_V_per_m2": 2.84, "asymmetry": 0.01, "Vzz_axis": "at 90° to its shortest bond (to O)", "isotope": "11B", "quadrupole_coupling_size_MHz": 2.79, "highest_NQR_line_MHz": 1.4}, "O1": {"Vzz_1e21_V_per_m2": 5.88, "asymmetry": 0.89, "isotope": "17O", "quadrupole_coupling_size_MHz": 3.64, "highest_NQR_line_MHz": 0.98}, "O2": {"Vzz_1e21_V_per_m2": 5.8, "asymmetry": 0.91, "isotope": "17O", "quadrupole_coupling_size_MHz": 3.59, "highest_NQR_line_MHz": 0.964}, "O3": {"Vzz_1e21_V_per_m2": 6.25, "asymmetry": 0.79, "isotope": "17O", "quadrupole_coupling_size_MHz": 3.87, "highest_NQR_line_MHz": 1.06}, "O4": {"Vzz_1e21_V_per_m2": -7.12, "asymmetry": 0.78, "isotope": "17O", "quadrupole_coupling_size_MHz": 4.41, "highest_NQR_line_MHz": 1.21}, "O5": {"Vzz_1e21_V_per_m2": 6.76, "asymmetry": 0.97, "isotope": "17O", "quadrupole_coupling_size_MHz": 4.18, "highest_NQR_line_MHz": 1.11}, "O6": {"Vzz_1e21_V_per_m2": 6.05, "asymmetry": 0.87, "isotope": "17O", "quadrupole_coupling_size_MHz": 3.74, "highest_NQR_line_MHz": 1.01}, "O7": {"Vzz_1e21_V_per_m2": -6.95, "asymmetry": 0.8, "isotope": "17O", "quadrupole_coupling_size_MHz": 4.3, "highest_NQR_line_MHz": 1.18}, "O8": {"Vzz_1e21_V_per_m2": 6.43, "asymmetry": 0.74, "isotope": "17O", "quadrupole_coupling_size_MHz": 3.98, "highest_NQR_line_MHz": 1.1}, "O9": {"Vzz_1e21_V_per_m2": 5.89, "asymmetry": 0.73, "isotope": "17O", "quadrupole_coupling_size_MHz": 3.65, "highest_NQR_line_MHz": 1.01}, "O10": {"Vzz_1e21_V_per_m2": -7.9, "asymmetry": 0.59, "isotope": "17O", "quadrupole_coupling_size_MHz": 4.89, "highest_NQR_line_MHz": 1.38}, "O11": {"Vzz_1e21_V_per_m2": -6.81, "asymmetry": 0.8, "isotope": "17O", "quadrupole_coupling_size_MHz": 4.22, "highest_NQR_line_MHz": 1.15}, "O12": {"Vzz_1e21_V_per_m2": 6.62, "asymmetry": 0.91, "isotope": "17O", "quadrupole_coupling_size_MHz": 4.1, "highest_NQR_line_MHz": 1.1}}}, "structure": {"cell": {"a": 4.647, "b": 8.99, "c": 11.304, "alpha": 105.11, "beta": 101.41, "gamma": 103.43}, "sites": [["Li", "2i", 0.1098, 0.122, 0.4206], ["Li", "2i", 0.2073, 0.6187, 0.1651], ["Li", "2i", 0.2293, 0.9171, 0.2175], ["Li", "2i", 0.2618, 0.1012, 0.0655], ["Li", "2i", 0.2917, 0.3803, 0.5426], ["Li", "2i", 0.3669, 0.5457, 0.811], ["Be", "2i", 0.1565, 0.7344, 0.9394], ["Be", "2i", 0.2699, 0.1881, 0.7044], ["Be", "2i", 0.3542, 0.7267, 0.6462], ["B", "2i", 0.1781, 0.3872, 0.2996], ["B", "2i", 0.2462, 0.9404, 0.8097], ["B", "2i", 0.2753, 0.7937, 0.4224], ["B", "2i", 0.2859, 0.3016, 0.9369], ["O", "2i", 0.0146, 0.7229, 0.0571], ["O", "2i", 0.0186, 0.3297, 0.3765], ["O", "2i", 0.0218, 0.1978, 0.584], ["O", "2i", 0.034, 0.4185, 0.1939], ["O", "2i", 0.1179, 0.0299, 0.7441], ["O", "2i", 0.1428, 0.9042, 0.9083], ["O", "2i", 0.3627, 0.3448, 0.836], ["O", "2i", 0.4001, 0.8096, 0.3244], ["O", "2i", 0.4462, 0.7668, 0.5241], ["O", "2i", 0.4864, 0.8899, 0.7768], ["O", "2i", 0.4944, 0.4156, 0.3299], ["O", "2i", 0.495, 0.279, 0.0288]], "relaxed_in": "r²SCAN", "starting_structure": "a measured one from the Crystallography Open Database"}, "ground_state": {"method": "r²SCAN", "program": "dft", "energy_above_hull_meV_per_atom": 0, "magnetic_order": "none"}, "notes_on_the_results": {"notes": ["By Löwdin's projections, B1's p orbital along the axis of Vzz holds 0.51 electrons, and the two across it 0.64 each on average; B2's p orbital along the axis of Vzz holds 0.51 electrons, and the two across it 0.64 each on average; B4's p orbital along the axis of Vzz holds 0.52 electrons, and the two across it 0.64 each on average. These counts move charge from anions to cations, so they compare only between sites with like neighbours, and to about 0.03 electron. In our tests an imbalance of under 0.2 electron followed the gradient poorly.", "Where the asymmetry is near 1, Vzz's sign and axis say little."]}, "run_times": {"this_property": ["r²SCAN single point with electric field gradients (50 atoms, 96 k-points): 22 s on 16 vCPUs (AMD EPYC).", "r²SCAN single point (50 atoms, 96 k-points): 30 s on 16 vCPUs (AMD EPYC).", "Together these used 14 vCPU-minutes."]}}